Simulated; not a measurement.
{"series": "Responses to fields and strains: Ga0.75Sc0.25N with n anion vacancies and n cation vacancies, in a cell of 48 formula units, stress-free", "what_changes": "the number n", "about": "These values are gathered from the members' own records, and the series may have further members that aren't given here. A pair of members is compared in the methods that have both. The methods disagree on it if two put it in opposite orders, each by more than any stated margin, and it's otherwise too close to tell if one is within that margin. Signs are counted likewise. A percentage is null where the mean size is within the margin. Agreement between methods doesn't show that they're right.", "quantities": [{"quantity": "the wurtzite phase's static permittivity along c", "methods_and_checks": ["DFT, for one domain at 0 K, from structures that the learned potential PET-MAD proposed. Each functional has its own relaxations. Against measurements, the static permittivity of stress-free cells in r²SCAN+rVV10 had errors of +0 to +1% (2 values) in GaN."], "members": [{"member": "n = 0 (Ga36Sc12N48)", "r²SCAN+rVV10": 12.5, "r²SCAN": 12.57, "PBEsol": 13.21, "LDA": 12.82, "HSE06": 12.13}, {"member": "n = 1 (Ga35Sc12N47)", "r²SCAN+rVV10": 12.71, "r²SCAN": 12.71, "PBEsol": 13.42, "LDA": 13.06, "HSE06": 12.14}, {"member": "n = 2 (Ga34Sc12N46)", "r²SCAN+rVV10": 13.36, "r²SCAN": 13.34, "PBEsol": 14.14, "LDA": 13.85, "HSE06": 12.86}], "agreement": {"margin": 0.05, "all methods": {"on_each_member's_sign": {"agree": 3, "disagree": 0}, "on_each_pair's_order": {"agree": 2, "disagree": 0, "too_close_to_tell": 1}}, "r²SCAN against r²SCAN+rVV10": {"on_each_member's_sign": {"agree": 3, "disagree": 0}, "on_each_pair's_order": {"agree": 3, "disagree": 0}, "mean_difference": 0.0167, "mean_absolute_difference_as_percent_of_the_mean_size": 0.2, "mean_absolute_difference_in_changes_between_members_as_percent_of_their_mean_size": 10.5}, "PBEsol against r²SCAN+rVV10": {"on_each_member's_sign": {"agree": 3, "disagree": 0}, "on_each_pair's_order": {"agree": 3, "disagree": 0}, "mean_difference": 0.733, "mean_absolute_difference_as_percent_of_the_mean_size": 5.7, "mean_absolute_difference_in_changes_between_members_as_percent_of_their_mean_size": 8.1}, "LDA against r²SCAN+rVV10": {"on_each_member's_sign": {"agree": 3, "disagree": 0}, "on_each_pair's_order": {"agree": 3, "disagree": 0}, "mean_difference": 0.387, "mean_absolute_difference_as_percent_of_the_mean_size": 3.0, "mean_absolute_difference_in_changes_between_members_as_percent_of_their_mean_size": 19.8}, "HSE06 against r²SCAN+rVV10": {"on_each_member's_sign": {"agree": 3, "disagree": 0}, "on_each_pair's_order": {"agree": 2, "disagree": 0, "too_close_to_tell": 1}, "mean_difference": -0.48, "mean_absolute_difference_as_percent_of_the_mean_size": 3.7, "mean_absolute_difference_in_changes_between_members_as_percent_of_their_mean_size": 23.3}}}, {"quantity": "the wurtzite phase's e33, in C/m²", "methods_and_checks": ["DFT, for one domain at 0 K, from structures that the learned potential PET-MAD proposed. Each functional has its own relaxations. This quantity wasn't checked against measurements in GaN."], "members": [{"member": "n = 0 (Ga36Sc12N48)", "r²SCAN+rVV10": 1.52, "r²SCAN": 1.43, "PBEsol": 1.48, "LDA": 1.58, "HSE06": 1.45}, {"member": "n = 1 (Ga35Sc12N47)", "r²SCAN+rVV10": 1.4, "r²SCAN": 1.32, "PBEsol": 1.36, "LDA": 1.45, "HSE06": 1.34}, {"member": "n = 2 (Ga34Sc12N46)", "r²SCAN+rVV10": 0.82, "r²SCAN": 0.77, "PBEsol": 0.81, "LDA": 0.84, "HSE06": 0.79}], "agreement": {"margin": 0.015, "all methods": {"on_each_member's_sign": {"agree": 3, "disagree": 0}, "on_each_pair's_order": {"agree": 3, "disagree": 0}}, "r²SCAN against r²SCAN+rVV10": {"on_each_member's_sign": {"agree": 3, "disagree": 0}, "on_each_pair's_order": {"agree": 3, "disagree": 0}, "mean_difference": -0.0733, "mean_absolute_difference_as_percent_of_the_mean_size": 5.9, "mean_absolute_difference_in_changes_between_members_as_percent_of_their_mean_size": 5.7}, "PBEsol against r²SCAN+rVV10": {"on_each_member's_sign": {"agree": 3, "disagree": 0}, "on_each_pair's_order": {"agree": 3, "disagree": 0}, "mean_difference": -0.03, "mean_absolute_difference_as_percent_of_the_mean_size": 2.4, "mean_absolute_difference_in_changes_between_members_as_percent_of_their_mean_size": 4.3}, "LDA against r²SCAN+rVV10": {"on_each_member's_sign": {"agree": 3, "disagree": 0}, "on_each_pair's_order": {"agree": 3, "disagree": 0}, "mean_difference": 0.0433, "mean_absolute_difference_as_percent_of_the_mean_size": 3.5, "mean_absolute_difference_in_changes_between_members_as_percent_of_their_mean_size": 5.7}, "HSE06 against r²SCAN+rVV10": {"on_each_member's_sign": {"agree": 3, "disagree": 0}, "on_each_pair's_order": {"agree": 3, "disagree": 0}, "mean_difference": -0.0533, "mean_absolute_difference_as_percent_of_the_mean_size": 4.3, "mean_absolute_difference_in_changes_between_members_as_percent_of_their_mean_size": 5.7}}}, {"quantity": "the wurtzite phase's d33 with its plane clamped, in pm/V", "methods_and_checks": ["DFT, for one domain at 0 K, from structures that the learned potential PET-MAD proposed. Each functional has its own relaxations. This quantity wasn't checked against measurements in GaN."], "members": [{"member": "n = 0 (Ga36Sc12N48)", "r²SCAN+rVV10": 5.64, "r²SCAN": 5.3, "PBEsol": 5.78, "LDA": 5.87, "HSE06": 5.33}, {"member": "n = 1 (Ga35Sc12N47)", "r²SCAN+rVV10": 5.53, "r²SCAN": 5.2, "PBEsol": 5.69, "LDA": 5.74, "HSE06": 5.23}, {"member": "n = 2 (Ga34Sc12N46)", "r²SCAN+rVV10": 3.34, "r²SCAN": 3.16, "PBEsol": 3.49, "LDA": 3.49, "HSE06": 3.2}], "agreement": {"margin": 0.05, "all methods": {"on_each_member's_sign": {"agree": 3, "disagree": 0}, "on_each_pair's_order": {"agree": 3, "disagree": 0}}, "r²SCAN against r²SCAN+rVV10": {"on_each_member's_sign": {"agree": 3, "disagree": 0}, "on_each_pair's_order": {"agree": 3, "disagree": 0}, "mean_difference": -0.283, "mean_absolute_difference_as_percent_of_the_mean_size": 5.9, "mean_absolute_difference_in_changes_between_members_as_percent_of_their_mean_size": 7.0}, "PBEsol against r²SCAN+rVV10": {"on_each_member's_sign": {"agree": 3, "disagree": 0}, "on_each_pair's_order": {"agree": 3, "disagree": 0}, "mean_difference": 0.15, "mean_absolute_difference_as_percent_of_the_mean_size": 3.1, "mean_absolute_difference_in_changes_between_members_as_percent_of_their_mean_size": 0.9}, "LDA against r²SCAN+rVV10": {"on_each_member's_sign": {"agree": 3, "disagree": 0}, "on_each_pair's_order": {"agree": 3, "disagree": 0}, "mean_difference": 0.197, "mean_absolute_difference_as_percent_of_the_mean_size": 4.1, "mean_absolute_difference_in_changes_between_members_as_percent_of_their_mean_size": 3.5}, "HSE06 against r²SCAN+rVV10": {"on_each_member's_sign": {"agree": 3, "disagree": 0}, "on_each_pair's_order": {"agree": 3, "disagree": 0}, "mean_difference": -0.25, "mean_absolute_difference_as_percent_of_the_mean_size": 5.2, "mean_absolute_difference_in_changes_between_members_as_percent_of_their_mean_size": 7.4}}}, {"quantity": "the wurtzite phase's thickness coupling kt², in %", "methods_and_checks": ["DFT, for one domain at 0 K, from structures that the learned potential PET-MAD proposed. Each functional has its own relaxations. This quantity wasn't checked against measurements in GaN."], "members": [{"member": "n = 0 (Ga36Sc12N48)", "r²SCAN+rVV10": 7.2, "r²SCAN": 6.4, "PBEsol": 6.8, "LDA": 7.5, "HSE06": 6.7}, {"member": "n = 1 (Ga35Sc12N47)", "r²SCAN+rVV10": 6.4, "r²SCAN": 5.7, "PBEsol": 6.1, "LDA": 6.7, "HSE06": 6.1}, {"member": "n = 2 (Ga34Sc12N46)", "r²SCAN+rVV10": 2.2, "r²SCAN": 2.0, "PBEsol": 2.2, "LDA": 2.3, "HSE06": 2.2}], "agreement": {"margin": 0.15, "all methods": {"on_each_member's_sign": {"agree": 3, "disagree": 0}, "on_each_pair's_order": {"agree": 3, "disagree": 0}}, "r²SCAN against r²SCAN+rVV10": {"on_each_member's_sign": {"agree": 3, "disagree": 0}, "on_each_pair's_order": {"agree": 3, "disagree": 0}, "mean_difference": -0.567, "mean_absolute_difference_as_percent_of_the_mean_size": 10.8, "mean_absolute_difference_in_changes_between_members_as_percent_of_their_mean_size": 12.0}, "PBEsol against r²SCAN+rVV10": {"on_each_member's_sign": {"agree": 3, "disagree": 0}, "on_each_pair's_order": {"agree": 3, "disagree": 0}, "mean_difference": -0.233, "mean_absolute_difference_as_percent_of_the_mean_size": 4.4, "mean_absolute_difference_in_changes_between_members_as_percent_of_their_mean_size": 8.0}, "LDA against r²SCAN+rVV10": {"on_each_member's_sign": {"agree": 3, "disagree": 0}, "on_each_pair's_order": {"agree": 3, "disagree": 0}, "mean_difference": 0.233, "mean_absolute_difference_as_percent_of_the_mean_size": 4.4, "mean_absolute_difference_in_changes_between_members_as_percent_of_their_mean_size": 4.0}, "HSE06 against r²SCAN+rVV10": {"on_each_member's_sign": {"agree": 3, "disagree": 0}, "on_each_pair's_order": {"agree": 3, "disagree": 0}, "mean_difference": -0.267, "mean_absolute_difference_as_percent_of_the_mean_size": 5.1, "mean_absolute_difference_in_changes_between_members_as_percent_of_their_mean_size": 10.0}}}, {"quantity": "the wurtzite phase's C33, in GPa", "methods_and_checks": ["DFT, for one domain at 0 K, from structures that the learned potential PET-MAD proposed. Each functional has its own relaxations. Against measurements, the stiffness of stress-free cells in r²SCAN+rVV10 had errors of −2 to +5% (5 values) in GaN."], "members": [{"member": "n = 0 (Ga36Sc12N48)", "r²SCAN+rVV10": 269.0, "r²SCAN": 270.0, "PBEsol": 256.0, "LDA": 269.0, "HSE06": 273.0}, {"member": "n = 1 (Ga35Sc12N47)", "r²SCAN+rVV10": 254.0, "r²SCAN": 253.0, "PBEsol": 240.0, "LDA": 253.0, "HSE06": 256.0}, {"member": "n = 2 (Ga34Sc12N46)", "r²SCAN+rVV10": 244.0, "r²SCAN": 245.0, "PBEsol": 231.0, "LDA": 240.0, "HSE06": 248.0}], "agreement": {"margin": 1.5, "all methods": {"on_each_member's_sign": {"agree": 3, "disagree": 0}, "on_each_pair's_order": {"agree": 3, "disagree": 0}}, "r²SCAN against r²SCAN+rVV10": {"on_each_member's_sign": {"agree": 3, "disagree": 0}, "on_each_pair's_order": {"agree": 3, "disagree": 0}, "mean_difference": 0.333, "mean_absolute_difference_as_percent_of_the_mean_size": 0.4, "mean_absolute_difference_in_changes_between_members_as_percent_of_their_mean_size": 8.0}, "PBEsol against r²SCAN+rVV10": {"on_each_member's_sign": {"agree": 3, "disagree": 0}, "on_each_pair's_order": {"agree": 3, "disagree": 0}, "mean_difference": -13.3, "mean_absolute_difference_as_percent_of_the_mean_size": 5.2, "mean_absolute_difference_in_changes_between_members_as_percent_of_their_mean_size": 4.0}, "LDA against r²SCAN+rVV10": {"on_each_member's_sign": {"agree": 3, "disagree": 0}, "on_each_pair's_order": {"agree": 3, "disagree": 0}, "mean_difference": -1.67, "mean_absolute_difference_as_percent_of_the_mean_size": 0.7, "mean_absolute_difference_in_changes_between_members_as_percent_of_their_mean_size": 16.0}, "HSE06 against r²SCAN+rVV10": {"on_each_member's_sign": {"agree": 3, "disagree": 0}, "on_each_pair's_order": {"agree": 3, "disagree": 0}, "mean_difference": 3.33, "mean_absolute_difference_as_percent_of_the_mean_size": 1.3, "mean_absolute_difference_in_changes_between_members_as_percent_of_their_mean_size": 8.0}}}]}